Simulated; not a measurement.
{"formula": "Mg5Se4S", "space_group": "Immm", "property": "Seebeck coefficient against doping and temperature", "of": {"carriers": "holes"}, "method": {"name": "Boltzmann equation at a constant relaxation time, on r²SCAN's bands with spin–orbit coupling", "program": "The DFT code and BoltzTraP2 26.3.1", "known_error": "In our only tests with gaps over 1 eV in r²SCAN, on three oxides and TiCoSb, whose gaps reach 2.2 eV, it fell short of all 14 measured coefficients, typically by a third. Our checks add no k-points between the lines that a note describes, so a value can occasionally be off by several times what they show, above all where many bands cross near an edge, as in a supercell."}, "notes": ["Each mass is that of one parabolic band with as many holes and the same conductivity or Seebeck coefficient.", "While one sign of carrier conducts, the coefficient depends on how the relaxation time changes with energy, and not on its length. The second set of values has scattering in proportion to the density of states, which in doped crystals missed measurements by more, nearly always falling short, and sometimes had the wrong sign.", "Doping only moves the Fermi level in the static crystal's bands, which is crude at 10²¹ per cm³. Phonon drag and polarons are left out, and whether the crystal can be so doped or so heated isn't calculated.", "The remaining notes are on the crystal's structure and ground state.", "The gap in r²SCAN is typically 20 to 30% too narrow, by our tests."], "caution": "Some of these results are doubtful; see the notes after them.", "values": {"net_doping_per_cm3": [1e+18, 1e+19, 1e+20, 1e+21], "seebeck_coefficient_microvolt_per_K": {"300 K": [524, 328, 142, 50], "600 K": [617, 420, 230, 100], "900 K": [688, 490, 298, 145]}, "seebeck_coefficient_with_scattering_by_density_of_states_microvolt_per_K": {"300 K": [475, 281, 105, 12], "600 K": [560, 362, 171, 34], "900 K": [614, 416, 221, 64]}, "seebeck_coefficient_by_axis_microvolt_per_K": {"a": {"300 K": [518, 321, 131, 31], "600 K": [595, 398, 205, 76], "900 K": [659, 461, 268, 124]}, "b": {"300 K": [540, 343, 162, 60], "600 K": [645, 447, 257, 110], "900 K": [711, 513, 319, 149]}, "c": {"300 K": [637, 453, 316, 82], "600 K": [772, 573, 369, 145], "900 K": [802, 603, 402, 195]}}, "conductivity_over_relaxation_time_1e18_per_ohm_m_s": {"300 K": [0.037, 0.37, 3.3, 21], "600 K": [0.029, 0.29, 2.8, 21], "900 K": [0.025, 0.25, 2.4, 20]}, "conductivity_over_relaxation_time_by_axis_1e18_per_ohm_m_s": {"a": {"300 K": [0.085, 0.84, 7.4, 31], "600 K": [0.061, 0.6, 5.5, 31], "900 K": [0.046, 0.45, 4.3, 29]}, "b": {"300 K": [0.024, 0.24, 2.3, 22], "600 K": [0.023, 0.23, 2.3, 22], "900 K": [0.022, 0.22, 2.2, 21]}, "c": {"300 K": [0.0016, 0.016, 0.2, 10], "600 K": [0.0046, 0.047, 0.54, 10], "900 K": [0.0074, 0.074, 0.79, 11]}}, "fermi_level_below_the_valence_band_top_eV": {"300 K": [-0.09, -0.03, 0.04, 0.22], "600 K": [-0.25, -0.13, 0.0, 0.21], "900 K": [-0.43, -0.25, -0.06, 0.18]}, "conductivity_mass_in_electron_masses": {"300 K": [0.76, 0.77, 0.85, 1.3], "600 K": [0.96, 0.96, 1.0, 1.3], "900 K": [1.1, 1.1, 1.2, 1.4]}, "seebeck_mass_in_electron_masses": {"300 K": [1.3, 1.3, 1.2, 1.7], "600 K": [1.3, 1.3, 1.3, 1.8], "900 K": [1.5, 1.5, 1.5, 1.9]}, "highest_power_factor_over_relaxation_time_1e10_W_per_m_K2_s": {"300 K": 6.8, "600 K": 21, "900 K": 42}, "doping_at_that_power_factor_per_cm3": {"300 K": 7e+19, "600 K": 1e+21, "900 K": 1e+21}, "seebeck_coefficient_at_that_power_factor_microvolt_per_K": {"300 K": 164, "600 K": 100, "900 K": 145}, "gap_of_these_bands_eV": 2.45}, "structure": {"cell": {"a": 3.83, "b": 5.422, "c": 19.167}, "sites": [["Mg", "2a", 0, 0, 0], ["Mg", "4i", 0, 0, 0.2016], ["Mg", "4i", 0, 0, 0.4055], ["Se", "4j", 0.5, 0, 0.0991], ["Se", "4j", 0.5, 0, 0.302], ["S", "2d", 0.5, 0, 0.5]], "relaxed_in": "r²SCAN", "starting_structure": "a calculated one from the Alexandria database"}, "ground_state": {"method": "r²SCAN", "program": "dft", "energy_above_hull_meV_per_atom": 17, "magnetic_order": "none"}, "notes_on_the_results": {"notes": ["The bands have a gap of 2.45 eV, against a gap of 2.50 eV without spin–orbit coupling.", "Within 0.3 eV of their top, the valence bands have maxima at Γ (one valley) and at Γ (one valley, 0.10 eV lower).", "The sums count the calculated bands' states within 1.2 eV of the band edges, with BoltzTraP2's limit on the Fermi function's argument (fd._FD_XMAX) set to 60. For the second set, our script finds the mean squared velocity at each energy in bins of 0.005 meV, on up to eight randomly shifted k-meshes.", "BoltzTraP2 interpolated the bands from 486 k-points that symmetry leaves distinct, and misses further points near the edges by about 1 meV. The crystal's lattice planes lie up to 9.6 Å apart, so each k-point near a band edge was put on a line of 16 across the zone, at right angles to those planes. As a check, the sums were repeated with lines of half as many, and with a Fourier series that is smoother from one line to the next, each time with other random shifts. That changes the given tables of Seebeck coefficients and conductivities by 1% or less, with a coefficient's size taken as at least 86 μV/K and at most 500.", "The values without an axis are for grains of all orientations side by side. It can conduct under 5% as well along c as it does at best, so the coefficient there is of little use.", "The highest power factor is sought among the dopings of 10¹⁷ to 10²¹ per cm³ that give the coefficient the carriers' own sign, and leave the Fermi level within 0.5 eV of the gap. At 600 and 900 K it is still rising at one of those limits."]}, "run_times": {"this_property": ["r²SCAN+SOC single point with band energies, 3 runs (10 atoms, 48 k-points): from 13 s (bands at 104 k-points) to 19 s (bands at 91 k-points) on 16 vCPUs (AMD EPYC), summing to 46 s.", "r²SCAN+SOC single point with band energies, 2 runs (10 atoms, 48 k-points): 2.9 min (bands at 138 k-points) and 6.0 min (bands at 139 k-points) on 4 vCPUs (Intel Xeon).", "BoltzTraP2, band interpolation and Boltzmann transport, 3 runs (10 atoms, 10 bands): from 26 s (486 irreducible k-points) to 34 s (346 irreducible k-points) on 4 vCPUs (AMD EPYC), summing to 87 s.", "BoltzTraP2, band interpolation and search for valleys (10 atoms, 10 bands, 215 irreducible k-points): 5 s on 4 vCPUs (AMD EPYC).", "Together these used 54 vCPU-minutes."]}}